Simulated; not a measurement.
{"formula": "Mg2RuAl", "space_group": "P4mm", "property": "optical response and colour of a metal", "method": {"name": "r²SCAN", "program": "dft", "known_error": "In our tests on 21 metals, its reflectance near 633 nm missed the measured one by 4 percentage points in the median, but by 19 to 28 in copper, TiN and AuAl₂, and in an earlier test by 38 in VN."}, "notes": ["The spectrum is that of independent particles, without local fields or spin–orbit coupling. The free electrons' damping isn't calculated, but taken as 0.1 eV. The transitions between bands are smeared by 0.1 eV, and their lifetimes, which would smooth peaks and dips, are left out.", "A reflectance is a flat surface's at normal incidence, and the colour is that of its mirror reflection in daylight. They and ε are means over polarisations. The film is free-standing and has that mean ε, and the sunlight is AM1.5G. The sphere is far smaller than the wavelength, and a value for a range is a mean over photon energy. The dip is the lowest clear local minimum from 390 to 750 nm, and its place is only rough.", "The lowest plasmon is taken as the first energy at which ε₁ rises through zero with an ε₂ under 2, or under 5 if that zero is sharp. The strongest peak of energy loss can lie far higher. Over 8 eV ε₁ often grazes zero, so the plasmon can be many eV wide, and another zero could have counted. Its energy hasn't been tested against measurement."], "structure": {"cell": {"a": 3.186, "c": 6.73}, "sites": [["Mg", "1a", 0, 0, 0], ["Mg", "1b", 0.5, 0.5, 0.3192], ["Ru", "1a", 0, 0, 0.561], ["Al", "1b", 0.5, 0.5, 0.7212]], "relaxed_in": "r²SCAN", "starting_structure": "a calculated one from the Alexandria database"}, "values": {"unscreened_plasma_energy_of_free_electrons_eV": 4.71, "least_unscreened_plasma_energy_over_polarisations_eV": 4.55, "polarisation_of_plasmon_and_onset": "none, as they are those of the mean ε", "lowest_plasmon_eV": 16.35, "interband_onset_eV": null, "reflectance_percent": {"450 nm": 49, "550 nm": 51, "633 nm": 57, "650 nm": 57}, "permittivity_at_633_nm": {"ε1": -0.93, "ε2": 23}, "dip_in_reflectance": {"wavelength_nm": 410, "reflectance_percent": 44}, "interband_ε2": {"0.5 eV": 5.6, "0.75 eV": 11, "1 eV": 20, "1.25 eV": 19, "1.5 eV": 21, "2 eV": 21, "3 eV": 12, "5 eV": 6.2}, "plasmonic_quality_−ε1/ε2_at_633_nm": 0.04, "colour_CIELAB": {"L*": 77, "a*": 3, "b*": 3, "C*": 4}, "sunlight_absorbed_by_an_opaque_piece_percent": 46, "daylight_through_a_10_nm_film_percent": 25, "width_of_hyperbolic_range_eV": 0.0, "absorption_of_a_small_sphere_in_water_um2_per_um3": {"400 to 700 nm": 16, "700 to 1350 nm": 5.4}, "mean_interband_ε2_from_800_to_2500_nm": 16}, "ground_state": {"method": "r²SCAN", "program": "dft", "energy_above_hull_meV_per_atom": 87, "magnetic_order": "none"}, "notes_on_the_results": {"notes": ["The free electrons' plasma energy is 4.71 eV (4.5 across c and 5.0 along c). The mean ε₁ first rises through zero at 0.85 eV, but with an ε₂ of 18 that is too damped to count as a plasmon. The lowest zero that is sharp, or has little loss, is the plasmon at 16.35 eV.", "Up to 8 eV, the mean ε₂ of the transitions between bands has a local peak of 25 at 1.8 eV. It is already over 1 at 0.3 eV, the lowest energy that is looked at, so no onset is given. A clear window, in which it stays under 1 just above the plasmon, is looked for only where the plasmon lies under 5 eV.", "At 633 nm, by axis, ε is −2.6 + 22i across c and 2.5 + 23i along c. Depending on the polarisation, it reflects 58% across c and 54% along c, a contrast of 3 points by the unrounded values.", "The absorption of a small sphere of it in water has no strong, clear peak between 0.5 and 5 eV, but rises to 85 μm² per μm³ by 5 eV. The sphere's plasmon needs ε₁ near −3.5 and a small ε₂.", "From 3.24 eV to 3.80 eV, ε₁ is negative for one polarisation and positive for another, and that is the widest of several such stretches. But to count as hyperbolic it has to be larger in size than ε₂ in both, and no such range is 0.05 eV wide. Within that stretch it comes nearest at 3.60 eV, where ε is 1.3 + 12i across c and −7.3 + 16i along c."]}, "run_times": {"this_property": ["r²SCAN single point with independent-particle optics (4 atoms, 968 k-points, 484-point k-mesh for the optics, 46 bands, k·p interpolation between the k-points): 24 s on 4 vCPUs (AMD EPYC)."]}}